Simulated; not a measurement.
{"material": "amorphous Si₀.₉Er₀.₁O₁.₆₇N₀.₁₉ on GaN", "family": "amorphous insulators on GaN and silicon carbide", "design": {"channel": "GaN", "host": "Si", "guest": "Er", "share": 0.1, "nitrogen": 0.1}, "what": "one periodic stack of amorphous Si₀.₉Er₀.₁O₁.₆₇N₀.₁₉ and GaN(0001), with two interfaces", "formula": "Er4Ga120H18N128O79Si38", "method": "Quenched from the melt with the learned potential PET-MAD, and partly relaxed in r²SCAN (our DFT code) with the channel's inner planes held. The barriers use this stack's line-up, HSE06 edges for the channel, and dielectric-dependent PBE0 edges for the vibrating glass. The channel is two mirrored halves, whose backs are capped with hydrogen and face each other across a gap.", "check_against_measurements": {"summary": "Barriers for holes were compared with 18 photoemission values from three groups, mostly of simple oxides on GaN. A change of insulator within one group's values was 0.63 eV off, against 1.03 eV for predicting no change, but among the metal oxides alone it was hardly better than predicting no change. Barriers for electrons failed the same check (1.6 eV off, no better than no change), and oxynitrides, the interface's own dipole and the other properties are unchecked.", "properties": {"barrier for holes": {"bar": "missed, with an error in a change of 0.63 eV, where 0.5 was allowed and predicting no change gives 1.03", "least_change_taken_as_resolved": "0.65 eV"}}, "failed": {"barrier for electrons": "an error in a change of 1.63 eV, against a bar of 0.50 and 1.60 for predicting no change"}}, "known_limit": "Against 12 measured cases on GaN and SiC, ten of this method's conduction edges were within about 0.8 eV, as often high as low. MgO's was about 3 eV too low, and that of an oxide of Al and Ti 1.5 eV too high. So a change in the barrier for electrons between insulators was no better than predicting none. Where our DFT code holds a lanthanide's 4f shell in the core, it uses pslibrary's PAW files with an added f projector. That projector was set by agreement with VASP, so a repeat in VASP isn't wholly independent.", "caveats": ["The learned potential treated Er as Y. DFT has Er with its 4f shell in the core, so the edges leave out any 4f levels.", "By our own rule, a cell is partly crystallised if its cations' strongest Bragg peak is over half a perfect crystal's. Glassy ones have 0.15 to 0.4 of it, and some lie between.", "The hybrid's gaps of these glasses can miss those of real films by about 2 eV either way. Silica's is 9.9 eV against a measured 8.9 (Afanas'ev and Stesmans, 2000), and MgO's barriers on GaN are 2.3 eV for holes and 0.1 for electrons, against a measured 1.2 and 2.8 (Supardan and colleagues, 2019)."], "against_photoemission": "This very pair wasn't compared. In the check's SiO₂ on GaN, the barrier for holes is within 0.1 eV of the median of 2 series of measurements (whose values span 1.2 eV). Nitrogen moves the valence edge, and this design may miss by another amount.", "quench_ps": 13.8, "partly_crystallised": false, "strongest_bragg_peak_of_the_cations": 0.202, "barriers_ev": {"electrons": 3.056, "holes": 1.531}, "r2scan_gap_at_one_k_point_ev": 1.773, "largest_force_left_ev_angstrom": 0.078, "structure_from_learned_potential": {"lattice_angstrom": [[9.567, 5.524, 0.0], [-9.567, 5.524, 0.0], [0.0, 0.0, 45.828]], "sites_fractional": [["Ga", 0.0022, 0.507, 0.6112], ["Ga", 0.1695, 0.8374, 0.6103], ["Ga", 0.9952, 0.9924, 0.6104], ["Ga", 0.1745, 0.3311, 0.6143], ["Ga", 0.3346, 0.6687, 0.6132], ["Ga", 0.3331, 0.1778, 0.6089], ["Ga", 0.5022, 0.4998, 0.6159], ["Ga", 0.6675, 0.8327, 0.6119], ["Ga", 0.4944, 0.9935, 0.6154], ["Ga", 0.67, 0.3343, 0.6104], ["Ga", 0.8355, 0.6668, 0.6115], ["Ga", 0.8343, 0.167, 0.6071], ["N", 0.1738, 0.6732, 0.5971], ["N", 0.3345, 0.0083, 0.5987], ["N", 0.156, 0.1615, 0.5968], ["N", 0.335, 0.4998, 0.5999], ["N", 0.5009, 0.8307, 0.5985], ["N", 0.5064, 0.3398, 0.5974], ["N", 0.6682, 0.6668, 0.599], ["N", 0.8313, 0.0001, 0.5971], ["N", 0.6629, 0.1599, 0.5989], ["N", 0.8353, 0.5, 0.5968], ["N", 0.0021, 0.8312, 0.5966], ["N", 0.0042, 0.3356, 0.5998], ["Ga", 0.1685, 0.668, 0.5551], ["Ga", 0.3338, 0.0009, 0.5557], ["Ga", 0.1646, 0.1661, 0.5548], ["Ga", 0.3343, 0.5002, 0.5567], ["Ga", 0.4998, 0.8327, 0.5561], ["Ga", 0.5015, 0.3357, 0.5553], ["Ga", 0.6664, 0.666, 0.5562], ["Ga", 0.8327, 0.9988, 0.5546], ["Ga", 0.6645, 0.1649, 0.5555], ["Ga", 0.8338, 0.5004, 0.555], ["Ga", 0.0002, 0.8326, 0.5548], ["Ga", 0.0021, 0.3348, 0.5557], ["N", 0.0, 0.5, 0.5416], ["N", 0.1667, 0.8333, 0.5416], ["N", 0.0, 0.0, 0.5416], ["N", 0.1667, 0.3333, 0.5416], ["N", 0.3333, 0.6667, 0.5416], ["N", 0.3333, 0.1667, 0.5416], ["N", 0.5, 0.5, 0.5416], ["N", 0.6667, 0.8333, 0.5416], ["N", 0.5, 0.0, 0.5416], ["N", 0.6667, 0.3333, 0.5416], ["N", 0.8333, 0.6667, 0.5416], ["N", 0.8333, 0.1667, 0.5416], ["Ga", 0.0, 0.5, 0.4989], ["Ga", 0.1667, 0.8333, 0.4989], ["Ga", 0.0, 0.0, 0.4989], ["Ga", 0.1667, 0.3333, 0.4989], ["Ga", 0.3333, 0.6667, 0.4989], ["Ga", 0.3333, 0.1667, 0.4989], ["Ga", 0.5, 0.5, 0.4989], ["Ga", 0.6667, 0.8333, 0.4989], ["Ga", 0.5, 0.0, 0.4989], ["Ga", 0.6667, 0.3333, 0.4989], ["Ga", 0.8333, 0.6667, 0.4989], ["Ga", 0.8333, 0.1667, 0.4989], ["N", 0.1667, 0.6667, 0.4849], ["N", 0.3333, 1.0, 0.4849], ["N", 0.1667, 0.1667, 0.4849], ["N", 0.3333, 0.5, 0.4849], ["N", 0.5, 0.8333, 0.4849], ["N", 0.5, 0.3333, 0.4849], ["N", 0.6667, 0.6667, 0.4849], ["N", 0.8333, 1.0, 0.4849], ["N", 0.6667, 0.1667, 0.4849], ["N", 0.8333, 0.5, 0.4849], ["N", 0.0, 0.8333, 0.4849], ["N", 1.0, 0.3333, 0.4849], ["Ga", 0.1667, 0.6667, 0.4422], ["Ga", 0.3333, 1.0, 0.4422], ["Ga", 0.1667, 0.1667, 0.4422], ["Ga", 0.3333, 0.5, 0.4422], ["Ga", 0.5, 0.8333, 0.4422], ["Ga", 0.5, 0.3333, 0.4422], ["Ga", 0.6667, 0.6667, 0.4422], ["Ga", 0.8333, 1.0, 0.4422], ["Ga", 0.6667, 0.1667, 0.4422], ["Ga", 0.8333, 0.5, 0.4422], ["Ga", 0.0, 0.8333, 0.4422], ["Ga", 1.0, 0.3333, 0.4422], ["N", 0.0, 0.5, 0.4283], ["N", 0.1667, 0.8333, 0.4283], ["N", 0.0, 0.0, 0.4283], ["N", 0.1667, 0.3333, 0.4283], ["N", 0.3333, 0.6667, 0.4283], ["N", 0.3333, 0.1667, 0.4283], ["N", 0.5, 0.5, 0.4283], ["N", 0.6667, 0.8333, 0.4283], ["N", 0.5, 0.0, 0.4283], ["N", 0.6667, 0.3333, 0.4283], ["N", 0.8333, 0.6667, 0.4283], ["N", 0.8333, 0.1667, 0.4283], ["Ga", 0.0, 0.5, 0.3856], ["Ga", 0.1667, 0.8333, 0.3856], ["Ga", 0.0, 0.0, 0.3856], ["Ga", 0.1667, 0.3333, 0.3856], ["Ga", 0.3333, 0.6667, 0.3856], ["Ga", 0.3333, 0.1667, 0.3856], ["Ga", 0.5, 0.5, 0.3856], ["Ga", 0.6667, 0.8333, 0.3856], ["Ga", 0.5, 0.0, 0.3856], ["Ga", 0.6667, 0.3333, 0.3856], ["Ga", 0.8333, 0.6667, 0.3856], ["Ga", 0.8333, 0.1667, 0.3856], ["N", 0.1667, 0.6667, 0.3716], ["N", 0.3333, 1.0, 0.3716], ["N", 0.1667, 0.1667, 0.3716], ["N", 0.3333, 0.5, 0.3716], ["N", 0.5, 0.8333, 0.3716], ["N", 0.5, 0.3333, 0.3716], ["N", 0.6667, 0.6667, 0.3716], ["N", 0.8333, 1.0, 0.3716], ["N", 0.6667, 0.1667, 0.3716], ["N", 0.8333, 0.5, 0.3716], ["N", 0.0, 0.8333, 0.3716], ["N", 1.0, 0.3333, 0.3716], ["H", 0.3333, 1.0, 0.3493], ["H", 0.1667, 0.1667, 0.3493], ["H", 0.3333, 0.5, 0.3493], ["H", 0.5, 0.8333, 0.3493], ["H", 0.6667, 0.6667, 0.3493], ["H", 0.6667, 0.1667, 0.3493], ["H", 0.8333, 0.5, 0.3493], ["H", 0.0, 0.8333, 0.3493], ["H", 1.0, 0.3333, 0.3493], ["Ga", 0.0029, 0.502, 0.0023], ["Ga", 0.1666, 0.8384, 0.9973], ["Ga", 0.9985, 0.0029, 0.0031], ["Ga", 0.172, 0.3464, 0.997], ["Ga", 0.3375, 0.6706, 0.002], ["Ga", 0.3212, 0.1602, 0.9984], ["Ga", 0.4995, 0.4985, 0.0014], ["Ga", 0.6684, 0.8389, 0.997], ["Ga", 0.4974, 0.9995, 0.0016], ["Ga", 0.6666, 0.3344, 0.0068], ["Ga", 0.8355, 0.6705, 0.9985], ["Ga", 0.8387, 0.1687, 0.9974], ["N", 0.1713, 0.6736, 0.0138], ["N", 0.3309, 0.9996, 0.0142], ["N", 0.1642, 0.1774, 0.0138], ["N", 0.3361, 0.5041, 0.0148], ["N", 0.5035, 0.835, 0.0148], ["N", 0.4949, 0.3262, 0.0142], ["N", 0.668, 0.6696, 0.0119], ["N", 0.8286, 0.0027, 0.0151], ["N", 0.6696, 0.1678, 0.0128], ["N", 0.8327, 0.5018, 0.015], ["N", 0.0015, 0.8339, 0.0144], ["N", 0.0018, 0.3348, 0.0134], ["Ga", 0.1682, 0.6691, 0.0565], ["Ga", 0.3319, 0.9993, 0.0563], ["Ga", 0.1666, 0.1691, 0.0562], ["Ga", 0.3326, 0.4998, 0.0569], ["Ga", 0.5014, 0.8331, 0.0568], ["Ga", 0.4975, 0.3315, 0.0573], ["Ga", 0.6677, 0.6685, 0.0556], ["Ga", 0.8317, 1.0, 0.0567], ["Ga", 0.6679, 0.1652, 0.0568], ["Ga", 0.8346, 0.5019, 0.0576], ["Ga", 0.0009, 0.8331, 0.0565], ["Ga", 0.0006, 0.3323, 0.056], ["N", 0.0, 0.5, 0.0706], ["N", 0.1667, 0.8333, 0.0706], ["N", 0.0, 0.0, 0.0706], ["N", 0.1667, 0.3333, 0.0706], ["N", 0.3333, 0.6667, 0.0706], ["N", 0.3333, 0.1667, 0.0706], ["N", 0.5, 0.5, 0.0706], ["N", 0.6667, 0.8333, 0.0706], ["N", 0.5, 0.0, 0.0706], ["N", 0.6667, 0.3333, 0.0706], ["N", 0.8333, 0.6667, 0.0706], ["N", 0.8333, 0.1667, 0.0706], ["Ga", 0.0, 0.5, 0.1133], ["Ga", 0.1667, 0.8333, 0.1133], ["Ga", 0.0, 0.0, 0.1133], ["Ga", 0.1667, 0.3333, 0.1133], ["Ga", 0.3333, 0.6667, 0.1133], ["Ga", 0.3333, 0.1667, 0.1133], ["Ga", 0.5, 0.5, 0.1133], ["Ga", 0.6667, 0.8333, 0.1133], ["Ga", 0.5, 0.0, 0.1133], ["Ga", 0.6667, 0.3333, 0.1133], ["Ga", 0.8333, 0.6667, 0.1133], ["Ga", 0.8333, 0.1667, 0.1133], ["N", 0.1667, 0.6667, 0.1273], ["N", 0.3333, 1.0, 0.1273], ["N", 0.1667, 0.1667, 0.1273], ["N", 0.3333, 0.5, 0.1273], ["N", 0.5, 0.8333, 0.1273], ["N", 0.5, 0.3333, 0.1273], ["N", 0.6667, 0.6667, 0.1273], ["N", 0.8333, 1.0, 0.1273], ["N", 0.6667, 0.1667, 0.1273], ["N", 0.8333, 0.5, 0.1273], ["N", 0.0, 0.8333, 0.1273], ["N", 1.0, 0.3333, 0.1273], ["Ga", 0.1667, 0.6667, 0.17], ["Ga", 0.3333, 1.0, 0.17], ["Ga", 0.1667, 0.1667, 0.17], ["Ga", 0.3333, 0.5, 0.17], ["Ga", 0.5, 0.8333, 0.17], ["Ga", 0.5, 0.3333, 0.17], ["Ga", 0.6667, 0.6667, 0.17], ["Ga", 0.8333, 1.0, 0.17], ["Ga", 0.6667, 0.1667, 0.17], ["Ga", 0.8333, 0.5, 0.17], ["Ga", 0.0, 0.8333, 0.17], ["Ga", 1.0, 0.3333, 0.17], ["N", 0.0, 0.5, 0.184], ["N", 0.1667, 0.8333, 0.184], ["N", 0.0, 0.0, 0.184], ["N", 0.1667, 0.3333, 0.184], ["N", 0.3333, 0.6667, 0.184], ["N", 0.3333, 0.1667, 0.184], ["N", 0.5, 0.5, 0.184], ["N", 0.6667, 0.8333, 0.184], ["N", 0.5, 0.0, 0.184], ["N", 0.6667, 0.3333, 0.184], ["N", 0.8333, 0.6667, 0.184], ["N", 0.8333, 0.1667, 0.184], ["Ga", 0.0, 0.5, 0.2267], ["Ga", 0.1667, 0.8333, 0.2267], ["Ga", 0.0, 0.0, 0.2267], ["Ga", 0.1667, 0.3333, 0.2267], ["Ga", 0.3333, 0.6667, 0.2267], ["Ga", 0.3333, 0.1667, 0.2267], ["Ga", 0.5, 0.5, 0.2267], ["Ga", 0.6667, 0.8333, 0.2267], ["Ga", 0.5, 0.0, 0.2267], ["Ga", 0.6667, 0.3333, 0.2267], ["Ga", 0.8333, 0.6667, 0.2267], ["Ga", 0.8333, 0.1667, 0.2267], ["N", 0.1667, 0.6667, 0.2407], ["N", 0.3333, 1.0, 0.2407], ["N", 0.1667, 0.1667, 0.2407], ["N", 0.3333, 0.5, 0.2407], ["N", 0.5, 0.8333, 0.2407], ["N", 0.5, 0.3333, 0.2407], ["N", 0.6667, 0.6667, 0.2407], ["N", 0.8333, 1.0, 0.2407], ["N", 0.6667, 0.1667, 0.2407], ["N", 0.8333, 0.5, 0.2407], ["N", 0.0, 0.8333, 0.2407], ["N", 1.0, 0.3333, 0.2407], ["H", 0.3333, 1.0, 0.2629], ["H", 0.1667, 0.1667, 0.2629], ["H", 0.3333, 0.5, 0.2629], ["H", 0.5, 0.8333, 0.2629], ["H", 0.6667, 0.6667, 0.2629], ["H", 0.6667, 0.1667, 0.2629], ["H", 0.8333, 0.5, 0.2629], ["H", 0.0, 0.8333, 0.2629], ["H", 1.0, 0.3333, 0.2629], ["N", 0.0413, 0.5606, 0.6503], ["O", 0.6126, 0.4563, 0.9202], ["O", 0.6783, 0.3246, 0.649], ["Si", 0.8948, 0.9061, 0.7327], ["O", 0.3063, 0.3595, 0.8102], ["O", 0.0016, 0.6738, 0.7], ["O", 0.9346, 0.2693, 0.7792], ["O", 0.2326, 0.2593, 0.7567], ["Si", 0.832, 0.9892, 0.9451], ["O", 0.8303, 0.9337, 0.7639], ["O", 0.1142, 0.7949, 0.9566], ["O", 0.8538, 0.7496, 0.7437], ["Si", 0.369, 0.9082, 0.8912], ["O", 0.9254, 0.9425, 0.9666], ["Si", 0.841, 0.3183, 0.7601], ["Si", 0.9821, 0.5261, 0.7129], ["O", 0.8335, 0.9023, 0.7008], ["O", 0.2022, 0.4144, 0.9585], ["O", 0.5151, 0.0271, 0.7403], ["O", 0.0628, 0.5204, 0.8663], ["O", 0.241, 0.7965, 0.8713], ["O", 0.4581, 0.4372, 0.9645], ["O", 0.1492, 0.8371, 0.6544], ["O", 0.0563, 0.0204, 0.7317], ["O", 0.2718, 0.4377, 0.8621], ["Si", 0.8906, 0.814, 0.8331], ["O", 0.3965, 0.3452, 0.694], ["Si", 0.3114, 0.9405, 0.67], ["O", 0.7339, 0.1409, 0.9052], ["O", 0.0452, 0.2317, 0.8363], ["O", 0.3376, 0.2619, 0.9191], ["Si", 0.568, 0.2838, 0.7919], ["O", 0.7752, 0.3468, 0.9374], ["O", 0.3801, 0.6871, 0.9593], ["O", 0.3142, 0.6266, 0.6547], ["O", 0.1137, 0.6776, 0.8203], ["O", 0.1207, 0.3656, 0.6586], ["Si", 0.2945, 0.9899, 0.7925], ["Si", 0.4933, 0.6448, 0.7425], ["O", 0.742, 0.1758, 0.8465], ["Si", 0.6694, 0.3498, 0.9135], ["O", 0.5382, 0.606, 0.7106], ["O", 0.264, 0.9398, 0.8255], ["Er", 0.4933, 0.7988, 0.6847], ["O", 0.2329, 0.0826, 0.9647], ["O", 0.8284, 0.7212, 0.8021], ["O", 0.8613, 0.4038, 0.6928], ["Si", 0.5, 0.8534, 0.9467], ["O", 0.4513, 0.1208, 0.7914], ["Si", 0.3907, 0.1675, 0.9027], ["O", 0.0154, 0.522, 0.9633], ["O", 0.8901, 0.4238, 0.825], ["Si", 0.8359, 0.9556, 0.6676], ["O", 0.3285, 0.0946, 0.6686], ["Si", 0.361, 0.375, 0.7774], ["O", 0.3048, 0.8829, 0.7037], ["O", 0.6012, 0.2067, 0.6992], ["Si", 0.6461, 0.8126, 0.8494], ["Si", 0.0562, 0.5165, 0.9013], ["O", 0.5016, 0.3688, 0.7753], ["O", 0.9803, 0.3537, 0.9102], ["Si", 0.1541, 0.8029, 0.8432], ["O", 0.8667, 0.6651, 0.6504], ["Si", 0.4575, 0.4222, 0.9304], ["O", 0.2102, 0.5892, 0.915], ["Si", 0.1904, 0.3655, 0.8322], ["O", 0.4383, 0.8481, 0.9137], ["Er", 0.1235, 0.4084, 0.7513], ["O", 0.6528, 0.9945, 0.6975], ["O", 0.5317, 0.1961, 0.9184], ["Si", 0.9845, 0.635, 0.9485], ["Si", 0.3522, 0.9621, 0.7357], ["O", 0.139, 0.5421, 0.7022], ["Si", 0.4238, 0.5412, 0.8759], ["N", 0.4108, 0.5312, 0.9138], ["O", 0.6637, 0.8802, 0.8177], ["O", 0.1582, 0.4783, 0.8145], ["O", 0.2795, 0.8815, 0.7662], ["O", 0.9479, 0.9407, 0.648], ["Si", 0.2928, 0.5435, 0.9372], ["O", 0.0434, 0.2777, 0.7147], ["O", 0.4708, 0.9647, 0.9628], ["Si", 0.2966, 0.2205, 0.6724], ["O", 0.8466, 0.6373, 0.9595], ["Si", 0.7023, 0.3522, 0.683], ["O", 0.8931, 0.1269, 0.6661], ["O", 0.0078, 0.7937, 0.8513], ["N", 0.8593, 0.154, 0.9564], ["O", 0.4131, 0.2166, 0.8689], ["O", 0.3176, 0.2869, 0.6397], ["Si", 0.7513, 0.3303, 0.8441], ["Er", 0.8638, 0.0847, 0.8113], ["Si", 0.5386, 0.4943, 0.6872], ["O", 0.3141, 0.0881, 0.733], ["O", 0.1828, 0.0377, 0.7832], ["O", 0.6112, 0.6806, 0.767], ["O", 0.5265, 0.4851, 0.8641], ["Si", 0.0554, 0.5208, 0.8314], ["O", 0.1358, 0.1568, 0.6807], ["Si", 0.1937, 0.0983, 0.7508], ["O", 0.5381, 0.5498, 0.6548], ["Si", 0.5542, 0.3587, 0.8588], ["O", 0.5015, 0.0172, 0.8716], ["O", 0.6973, 0.9423, 0.8722], ["Si", 0.8451, 0.2484, 0.9293], ["Si", 0.6674, 0.0677, 0.8748], ["O", 0.7064, 0.3126, 0.7752], ["O", 0.6818, 0.8623, 0.6525], ["O", 0.2906, 0.9971, 0.9043], ["N", 0.6585, 0.8683, 0.9543], ["Si", 0.1563, 0.5282, 0.667], ["O", 0.4356, 0.7413, 0.7317], ["N", 0.9642, 0.478, 0.7475], ["Si", 0.7766, 0.7647, 0.7735], ["O", 0.9139, 0.9954, 0.9158], ["O", 0.9842, 0.6068, 0.9131], ["Er", 0.0872, 0.9674, 0.9336], ["O", 0.9588, 0.9704, 0.8231], ["Si", 0.6418, 0.1052, 0.7172], ["Si", 0.005, 0.6819, 0.6645], ["O", 0.365, 0.5075, 0.7599], ["N", 0.6156, 0.3361, 0.8265], ["O", 0.7801, 0.1972, 0.7356], ["N", 0.7037, 0.3722, 0.8766], ["O", 0.4904, 0.6945, 0.861], ["O", 0.7541, 0.7535, 0.854], ["N", 0.4297, 0.9221, 0.652], ["Si", 0.0417, 0.2308, 0.6825], ["O", 0.6679, 0.4715, 0.694]]}, "structure_after_r2scan": {"lattice_angstrom": [[9.567, 5.524, 0.0], [-9.567, 5.524, 0.0], [0.0, 0.0, 45.828]], "sites_fractional": [["Ga", 0.002, 0.5055, 0.6116], ["Ga", 0.1688, 0.8359, 0.6107], ["Ga", 0.9935, 0.9901, 0.6109], ["Ga", 0.1744, 0.3297, 0.6142], ["Ga", 0.3339, 0.6675, 0.6138], ["Ga", 0.3324, 0.1765, 0.6091], ["Ga", 0.5019, 0.4983, 0.6159], ["Ga", 0.6662, 0.8311, 0.6122], ["Ga", 0.493, 0.9911, 0.6157], ["Ga", 0.6687, 0.333, 0.6111], ["Ga", 0.8348, 0.6651, 0.6121], ["Ga", 0.8346, 0.1661, 0.6078], ["N", 0.1734, 0.6721, 0.5974], ["N", 0.3335, 0.0069, 0.5989], ["N", 0.1548, 0.1594, 0.597], ["N", 0.3348, 0.4989, 0.6], ["N", 0.5, 0.8292, 0.5986], ["N", 0.5055, 0.3383, 0.5974], ["N", 0.6683, 0.6659, 0.5992], ["N", 0.8304, 0.9987, 0.5973], ["N", 0.6631, 0.1595, 0.5994], ["N", 0.8347, 0.4982, 0.5972], ["N", 0.0015, 0.8297, 0.5969], ["N", 0.0044, 0.3348, 0.5999], ["Ga", 0.1686, 0.668, 0.5553], ["Ga", 0.3336, 0.0008, 0.5559], ["Ga", 0.1643, 0.1658, 0.555], ["Ga", 0.3343, 0.5003, 0.5568], ["Ga", 0.4997, 0.8324, 0.5562], ["Ga", 0.5015, 0.3357, 0.5554], ["Ga", 0.6666, 0.666, 0.5564], ["Ga", 0.8326, 0.9988, 0.5549], ["Ga", 0.6646, 0.165, 0.5558], ["Ga", 0.8336, 0.5003, 0.5553], ["Ga", 0.0002, 0.8324, 0.5551], ["Ga", 0.002, 0.3346, 0.5558], ["N", 0.0, 0.5, 0.5416], ["N", 0.1667, 0.8333, 0.5416], ["N", 0.0, 0.0, 0.5416], ["N", 0.1667, 0.3333, 0.5416], ["N", 0.3333, 0.6667, 0.5416], ["N", 0.3333, 0.1667, 0.5416], ["N", 0.5, 0.5, 0.5416], ["N", 0.6667, 0.8333, 0.5416], ["N", 0.5, 0.0, 0.5416], ["N", 0.6667, 0.3333, 0.5416], ["N", 0.8333, 0.6667, 0.5416], ["N", 0.8333, 0.1667, 0.5416], ["Ga", 0.0, 0.5, 0.4989], ["Ga", 0.1667, 0.8333, 0.4989], ["Ga", 0.0, 0.0, 0.4989], ["Ga", 0.1667, 0.3333, 0.4989], ["Ga", 0.3333, 0.6667, 0.4989], ["Ga", 0.3333, 0.1667, 0.4989], ["Ga", 0.5, 0.5, 0.4989], ["Ga", 0.6667, 0.8333, 0.4989], ["Ga", 0.5, 0.0, 0.4989], ["Ga", 0.6667, 0.3333, 0.4989], ["Ga", 0.8333, 0.6667, 0.4989], ["Ga", 0.8333, 0.1667, 0.4989], ["N", 0.1667, 0.6667, 0.4849], ["N", 0.3333, 1.0, 0.4849], ["N", 0.1667, 0.1667, 0.4849], ["N", 0.3333, 0.5, 0.4849], ["N", 0.5, 0.8333, 0.4849], ["N", 0.5, 0.3333, 0.4849], ["N", 0.6667, 0.6667, 0.4849], ["N", 0.8333, 1.0, 0.4849], ["N", 0.6667, 0.1667, 0.4849], ["N", 0.8333, 0.5, 0.4849], ["N", 0.0, 0.8333, 0.4849], ["N", 1.0, 0.3333, 0.4849], ["Ga", 0.1667, 0.6667, 0.4422], ["Ga", 0.3333, 1.0, 0.4422], ["Ga", 0.1667, 0.1667, 0.4422], ["Ga", 0.3333, 0.5, 0.4422], ["Ga", 0.5, 0.8333, 0.4422], ["Ga", 0.5, 0.3333, 0.4422], ["Ga", 0.6667, 0.6667, 0.4422], ["Ga", 0.8333, 1.0, 0.4422], ["Ga", 0.6667, 0.1667, 0.4422], ["Ga", 0.8333, 0.5, 0.4422], ["Ga", 0.0, 0.8333, 0.4422], ["Ga", 1.0, 0.3333, 0.4422], ["N", 0.0, 0.5, 0.4283], ["N", 0.1667, 0.8333, 0.4283], ["N", 0.0, 0.0, 0.4283], ["N", 0.1667, 0.3333, 0.4283], ["N", 0.3333, 0.6667, 0.4283], ["N", 0.3333, 0.1667, 0.4283], ["N", 0.5, 0.5, 0.4283], ["N", 0.6667, 0.8333, 0.4283], ["N", 0.5, 0.0, 0.4283], ["N", 0.6667, 0.3333, 0.4283], ["N", 0.8333, 0.6667, 0.4283], ["N", 0.8333, 0.1667, 0.4283], ["Ga", 0.0, 0.5, 0.3856], ["Ga", 0.1667, 0.8333, 0.3856], ["Ga", 0.0, 0.0, 0.3856], ["Ga", 0.1667, 0.3333, 0.3856], ["Ga", 0.3333, 0.6667, 0.3856], ["Ga", 0.3333, 0.1667, 0.3856], ["Ga", 0.5, 0.5, 0.3856], ["Ga", 0.6667, 0.8333, 0.3856], ["Ga", 0.5, 0.0, 0.3856], ["Ga", 0.6667, 0.3333, 0.3856], ["Ga", 0.8333, 0.6667, 0.3856], ["Ga", 0.8333, 0.1667, 0.3856], ["N", 0.1667, 0.6667, 0.3716], ["N", 0.3333, 1.0, 0.3716], ["N", 0.1667, 0.1667, 0.3716], ["N", 0.3333, 0.5, 0.3716], ["N", 0.5, 0.8333, 0.3716], ["N", 0.5, 0.3333, 0.3716], ["N", 0.6667, 0.6667, 0.3716], ["N", 0.8333, 1.0, 0.3716], ["N", 0.6667, 0.1667, 0.3716], ["N", 0.8333, 0.5, 0.3716], ["N", 0.0, 0.8333, 0.3716], ["N", 1.0, 0.3333, 0.3716], ["H", 0.3333, 1.0, 0.3493], ["H", 0.1667, 0.1667, 0.3493], ["H", 0.3333, 0.5, 0.3493], ["H", 0.5, 0.8333, 0.3493], ["H", 0.6667, 0.6667, 0.3493], ["H", 0.6667, 0.1667, 0.3493], ["H", 0.8333, 0.5, 0.3493], ["H", 0.0, 0.8333, 0.3493], ["H", 1.0, 0.3333, 0.3493], ["Ga", 0.0028, 0.5023, 0.0022], ["Ga", 0.1663, 0.8387, 0.9971], ["Ga", 0.9985, 0.0022, 0.0031], ["Ga", 0.1717, 0.346, 0.9971], ["Ga", 0.3374, 0.67, 0.0018], ["Ga", 0.321, 0.1604, 0.9985], ["Ga", 0.4989, 0.4973, 0.0011], ["Ga", 0.6679, 0.8387, 0.997], ["Ga", 0.4968, 0.9987, 0.0015], ["Ga", 0.6673, 0.3345, 0.0062], ["Ga", 0.8354, 0.6701, 0.9984], ["Ga", 0.8391, 0.168, 0.9974], ["N", 0.1718, 0.6738, 0.0136], ["N", 0.3309, 0.9994, 0.0142], ["N", 0.1637, 0.1769, 0.0139], ["N", 0.3363, 0.5041, 0.0147], ["N", 0.5033, 0.8342, 0.0148], ["N", 0.4957, 0.3264, 0.0142], ["N", 0.6674, 0.6688, 0.0117], ["N", 0.8285, 0.0018, 0.015], ["N", 0.6696, 0.1674, 0.0127], ["N", 0.833, 0.502, 0.015], ["N", 0.0015, 0.8334, 0.0144], ["N", 0.0018, 0.3351, 0.0134], ["Ga", 0.1684, 0.6693, 0.0563], ["Ga", 0.3318, 0.9992, 0.0563], ["Ga", 0.1664, 0.1691, 0.0562], ["Ga", 0.3326, 0.4999, 0.0568], ["Ga", 0.5012, 0.833, 0.0567], ["Ga", 0.4977, 0.3316, 0.0571], ["Ga", 0.6675, 0.6683, 0.0554], ["Ga", 0.8316, 0.9999, 0.0566], ["Ga", 0.6678, 0.1652, 0.0566], ["Ga", 0.8345, 0.5018, 0.0574], ["Ga", 0.0009, 0.8329, 0.0565], ["Ga", 0.0006, 0.3324, 0.0559], ["N", 0.0, 0.5, 0.0706], ["N", 0.1667, 0.8333, 0.0706], ["N", 0.0, 0.0, 0.0706], ["N", 0.1667, 0.3333, 0.0706], ["N", 0.3333, 0.6667, 0.0706], ["N", 0.3333, 0.1667, 0.0706], ["N", 0.5, 0.5, 0.0706], ["N", 0.6667, 0.8333, 0.0706], ["N", 0.5, 0.0, 0.0706], ["N", 0.6667, 0.3333, 0.0706], ["N", 0.8333, 0.6667, 0.0706], ["N", 0.8333, 0.1667, 0.0706], ["Ga", 0.0, 0.5, 0.1133], ["Ga", 0.1667, 0.8333, 0.1133], ["Ga", 0.0, 0.0, 0.1133], ["Ga", 0.1667, 0.3333, 0.1133], ["Ga", 0.3333, 0.6667, 0.1133], ["Ga", 0.3333, 0.1667, 0.1133], ["Ga", 0.5, 0.5, 0.1133], ["Ga", 0.6667, 0.8333, 0.1133], ["Ga", 0.5, 0.0, 0.1133], ["Ga", 0.6667, 0.3333, 0.1133], ["Ga", 0.8333, 0.6667, 0.1133], ["Ga", 0.8333, 0.1667, 0.1133], ["N", 0.1667, 0.6667, 0.1273], ["N", 0.3333, 1.0, 0.1273], ["N", 0.1667, 0.1667, 0.1273], ["N", 0.3333, 0.5, 0.1273], ["N", 0.5, 0.8333, 0.1273], ["N", 0.5, 0.3333, 0.1273], ["N", 0.6667, 0.6667, 0.1273], ["N", 0.8333, 1.0, 0.1273], ["N", 0.6667, 0.1667, 0.1273], ["N", 0.8333, 0.5, 0.1273], ["N", 0.0, 0.8333, 0.1273], ["N", 1.0, 0.3333, 0.1273], ["Ga", 0.1667, 0.6667, 0.17], ["Ga", 0.3333, 1.0, 0.17], ["Ga", 0.1667, 0.1667, 0.17], ["Ga", 0.3333, 0.5, 0.17], ["Ga", 0.5, 0.8333, 0.17], ["Ga", 0.5, 0.3333, 0.17], ["Ga", 0.6667, 0.6667, 0.17], ["Ga", 0.8333, 1.0, 0.17], ["Ga", 0.6667, 0.1667, 0.17], ["Ga", 0.8333, 0.5, 0.17], ["Ga", 0.0, 0.8333, 0.17], ["Ga", 1.0, 0.3333, 0.17], ["N", 0.0, 0.5, 0.184], ["N", 0.1667, 0.8333, 0.184], ["N", 0.0, 0.0, 0.184], ["N", 0.1667, 0.3333, 0.184], ["N", 0.3333, 0.6667, 0.184], ["N", 0.3333, 0.1667, 0.184], ["N", 0.5, 0.5, 0.184], ["N", 0.6667, 0.8333, 0.184], ["N", 0.5, 0.0, 0.184], ["N", 0.6667, 0.3333, 0.184], ["N", 0.8333, 0.6667, 0.184], ["N", 0.8333, 0.1667, 0.184], ["Ga", 0.0, 0.5, 0.2267], ["Ga", 0.1667, 0.8333, 0.2267], ["Ga", 0.0, 0.0, 0.2267], ["Ga", 0.1667, 0.3333, 0.2267], ["Ga", 0.3333, 0.6667, 0.2267], ["Ga", 0.3333, 0.1667, 0.2267], ["Ga", 0.5, 0.5, 0.2267], ["Ga", 0.6667, 0.8333, 0.2267], ["Ga", 0.5, 0.0, 0.2267], ["Ga", 0.6667, 0.3333, 0.2267], ["Ga", 0.8333, 0.6667, 0.2267], ["Ga", 0.8333, 0.1667, 0.2267], ["N", 0.1667, 0.6667, 0.2407], ["N", 0.3333, 1.0, 0.2407], ["N", 0.1667, 0.1667, 0.2407], ["N", 0.3333, 0.5, 0.2407], ["N", 0.5, 0.8333, 0.2407], ["N", 0.5, 0.3333, 0.2407], ["N", 0.6667, 0.6667, 0.2407], ["N", 0.8333, 1.0, 0.2407], ["N", 0.6667, 0.1667, 0.2407], ["N", 0.8333, 0.5, 0.2407], ["N", 0.0, 0.8333, 0.2407], ["N", 1.0, 0.3333, 0.2407], ["H", 0.3333, 1.0, 0.2629], ["H", 0.1667, 0.1667, 0.2629], ["H", 0.3333, 0.5, 0.2629], ["H", 0.5, 0.8333, 0.2629], ["H", 0.6667, 0.6667, 0.2629], ["H", 0.6667, 0.1667, 0.2629], ["H", 0.8333, 0.5, 0.2629], ["H", 0.0, 0.8333, 0.2629], ["H", 1.0, 0.3333, 0.2629], ["N", 0.0404, 0.5566, 0.6508], ["O", 0.6093, 0.4509, 0.9205], ["O", 0.6673, 0.3253, 0.6499], ["Si", 0.8889, 0.9018, 0.7329], ["O", 0.3054, 0.3567, 0.8096], ["O", 0.0011, 0.6693, 0.7005], ["O", 0.9327, 0.2615, 0.779], ["O", 0.2289, 0.253, 0.7568], ["Si", 0.8323, 0.9873, 0.945], ["O", 0.8246, 0.9277, 0.7642], ["O", 0.1103, 0.7946, 0.9563], ["O", 0.8481, 0.7447, 0.7435], ["Si", 0.3652, 0.9044, 0.8909], ["O", 0.9269, 0.942, 0.9665], ["Si", 0.838, 0.3111, 0.7602], ["Si", 0.9794, 0.5203, 0.7132], ["O", 0.8265, 0.8995, 0.7012], ["O", 0.2003, 0.4128, 0.9587], ["O", 0.5126, 0.0246, 0.7409], ["O", 0.0615, 0.5163, 0.8662], ["O", 0.2368, 0.7926, 0.8712], ["O", 0.4527, 0.4299, 0.9645], ["O", 0.1472, 0.834, 0.655], ["O", 0.0504, 0.0154, 0.7318], ["O", 0.2682, 0.4314, 0.8618], ["Si", 0.8846, 0.8066, 0.8327], ["O", 0.3936, 0.342, 0.6944], ["Si", 0.3096, 0.9367, 0.6703], ["O", 0.7308, 0.1353, 0.9053], ["O", 0.0429, 0.2253, 0.8357], ["O", 0.3344, 0.2569, 0.9189], ["Si", 0.565, 0.2802, 0.7917], ["O", 0.7702, 0.3406, 0.9378], ["O", 0.3796, 0.6843, 0.9591], ["O", 0.3138, 0.6233, 0.6553], ["O", 0.1118, 0.6723, 0.8201], ["O", 0.1201, 0.3619, 0.6591], ["Si", 0.2893, 0.9844, 0.7925], ["Si", 0.4875, 0.6418, 0.7422], ["O", 0.7404, 0.1708, 0.8468], ["Si", 0.6668, 0.3453, 0.9134], ["O", 0.5321, 0.6037, 0.7102], ["O", 0.2586, 0.935, 0.8255], ["Er", 0.4905, 0.7975, 0.6848], ["O", 0.2313, 0.0805, 0.9651], ["O", 0.8201, 0.7135, 0.802], ["O", 0.8572, 0.4006, 0.6928], ["Si", 0.4989, 0.8508, 0.9463], ["O", 0.4439, 0.1187, 0.7915], ["Si", 0.3881, 0.1636, 0.9023], ["O", 0.0131, 0.5221, 0.9632], ["O", 0.8879, 0.4177, 0.825], ["Si", 0.8307, 0.952, 0.6679], ["O", 0.3271, 0.0908, 0.669], ["Si", 0.3588, 0.3714, 0.7768], ["O", 0.3044, 0.8788, 0.7038], ["O", 0.5978, 0.2062, 0.7002], ["Si", 0.6422, 0.8082, 0.8497], ["Si", 0.0531, 0.5137, 0.9011], ["O", 0.5007, 0.3671, 0.7748], ["O", 0.9759, 0.351, 0.9101], ["Si", 0.1494, 0.7971, 0.8429], ["O", 0.866, 0.6616, 0.6509], ["Si", 0.4539, 0.4175, 0.9302], ["O", 0.2065, 0.586, 0.9151], ["Si", 0.1879, 0.3599, 0.8317], ["O", 0.434, 0.8446, 0.9138], ["Er", 0.1174, 0.3985, 0.7516], ["O", 0.6468, 0.9924, 0.6972], ["O", 0.5288, 0.1912, 0.9179], ["Si", 0.9816, 0.6343, 0.9481], ["Si", 0.3497, 0.9572, 0.7359], ["O", 0.1366, 0.5359, 0.7027], ["Si", 0.4201, 0.5361, 0.8756], ["N", 0.4075, 0.5269, 0.9136], ["O", 0.6629, 0.8808, 0.8185], ["O", 0.1551, 0.4723, 0.8142], ["O", 0.2772, 0.8763, 0.7663], ["O", 0.942, 0.9357, 0.6483], ["Si", 0.2904, 0.5406, 0.937], ["O", 0.0406, 0.272, 0.715], ["O", 0.4682, 0.9599, 0.963], ["Si", 0.295, 0.2168, 0.6727], ["O", 0.8433, 0.6344, 0.9595], ["Si", 0.6979, 0.3516, 0.6838], ["O", 0.8913, 0.1244, 0.6662], ["O", 0.0012, 0.7844, 0.8506], ["N", 0.8583, 0.1517, 0.9565], ["O", 0.4118, 0.2128, 0.8686], ["O", 0.3154, 0.2828, 0.6401], ["Si", 0.7488, 0.3251, 0.844], ["Er", 0.862, 0.0797, 0.8113], ["Si", 0.5356, 0.4917, 0.6874], ["O", 0.3091, 0.0817, 0.7329], ["O", 0.1746, 0.0282, 0.7829], ["O", 0.6041, 0.6756, 0.7669], ["O", 0.5239, 0.4806, 0.8643], ["Si", 0.053, 0.5154, 0.8312], ["O", 0.1339, 0.1519, 0.681], ["Si", 0.1886, 0.0916, 0.7507], ["O", 0.5374, 0.5454, 0.6548], ["Si", 0.553, 0.3554, 0.8585], ["O", 0.4987, 0.0126, 0.8715], ["O", 0.6915, 0.9345, 0.8733], ["Si", 0.842, 0.2441, 0.9292], ["Si", 0.6644, 0.0622, 0.8748], ["O", 0.7028, 0.3036, 0.7755], ["O", 0.6762, 0.8589, 0.6528], ["O", 0.2875, 0.9933, 0.9043], ["N", 0.6581, 0.8667, 0.9543], ["Si", 0.1557, 0.5243, 0.6675], ["O", 0.4333, 0.7411, 0.7314], ["N", 0.9617, 0.4703, 0.7477], ["Si", 0.7698, 0.758, 0.7732], ["O", 0.9172, 0.9957, 0.916], ["O", 0.981, 0.6037, 0.9129], ["Er", 0.088, 0.9687, 0.934], ["O", 0.9532, 0.9632, 0.8228], ["Si", 0.6378, 0.1025, 0.7175], ["Si", 0.0041, 0.678, 0.6651], ["O", 0.3586, 0.5015, 0.7588], ["N", 0.6142, 0.3328, 0.8263], ["O", 0.7775, 0.1911, 0.7355], ["N", 0.7018, 0.3686, 0.8766], ["O", 0.4855, 0.689, 0.8606], ["O", 0.7497, 0.7487, 0.8541], ["N", 0.4266, 0.9168, 0.652], ["Si", 0.0404, 0.2268, 0.6828], ["O", 0.6652, 0.4708, 0.6958]]}, "definitions": "The barrier for holes is the channel's valence edge less the insulator's, and that for electrons is the insulator's conduction edge less the channel's. By our own rule, the glass's valence edge passes over one filled level for every 20 anions, which in oxides usually puts it 0.2 to 0.7 eV under the highest, and with nitrogen can put it further. Its conduction edge passes over up to as many empty levels that are spread over fewer than ten atoms.", "run_times": ["r²SCAN and HSE06 on the channel's crystal in our DFT code (4 atoms): 11 s on 16 vCPUs (Intel Xeon).", "melt, quench and vibrations of the glass with PET-MAD, 6 runs (114 atoms): 1,240 to 2,476 s each on 4 vCPUs (AMD EPYC, Intel Xeon).", "r²SCAN relaxation of the glass in our DFT code, 6 runs (114 atoms): 163 to 349 s each on 16 vCPUs (AMD EPYC, Intel Xeon).", "levels of the glass in our DFT code, once with HSE06 and twice with dielectric-dependent PBE0, 6 runs (114 atoms): 225 to 334 s each on 16 vCPUs (AMD EPYC, Intel Xeon).", "melt and quench of the insulator on the channel with PET-MAD, 10 runs (297 atoms): 1,537 to 3,090 s each on 16 vCPUs (AMD EPYC).", "r²SCAN relaxation of the stack in our DFT code, 10 runs (387 atoms): 338 to 2,160 s each on 16 vCPUs (AMD EPYC, Intel Xeon)."]}